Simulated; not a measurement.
{"formula": "In3AlSb4", "space_group": "I-42m", "property": "large polarons", "method": {"name": "r²SCAN+rVV10, by Fröhlich's model and Feynman's solution of it, from the band masses, the Born charges and the vibrations at Γ, with the response to a field in r²SCAN", "program": "dft", "known_error": "In our tests on six simple semiconductors and halides, the electrons' coupling lay within 20% of the value that follows from measurements in five (listed by Devreese, arXiv:cond-mat/0004497) and was half of it in CuCl (whose measured phonon we took from memory), and holes, edges of d or f bands and compounds of Pb, Bi or Po weren't tested."}, "notes": ["Spin–orbit coupling is left out. Where an edge is made of the levels of In or Sb, other than s levels, it can change that carrier's mass severalfold, and the other values change with the mass.", "Masses are in electron masses, at the polar phonons' energy from each band edge, and α is the Fröhlich coupling. The model leaves out short-range forces, which can trap a carrier whatever its α.", "The remaining notes are on the crystal's structure and ground state.", "Without spin–orbit coupling, a narrow gap in r²SCAN+rVV10 of a compound of Sb, Te, Hg or Tl can be too wide as well as too narrow.", "With spin–orbit coupling a gap in r²SCAN+rVV10 is usually too narrow, so it needn't be nearer the real one than the gap without."], "caution": "Some of these results are doubtful; see the notes after them.", "structure": {"cell": {"a": 6.425, "c": 12.845}, "sites": [["In", "2a", 0, 0, 0], ["In", "4d", 0, 0.5, 0.25], ["Al", "2b", 0, 0, 0.5], ["Sb", "8i", 0.2395, 0.2395, 0.3792]], "relaxed_in": "r²SCAN+rVV10", "starting_structure": "a guess, made by putting other elements into another crystal's structure, and relaxing or resizing it with learned potentials"}, "values": {"electron_frohlich_coupling": 0.046, "electron_polaron_binding_meV": 1.1, "electron_polaron_mass_m_e": 0.04, "hole_frohlich_coupling": 0.123, "hole_polaron_binding_meV": 2.9, "hole_polaron_mass_m_e": 0.33, "mean_longitudinal_polar_phonon_meV": 23}, "ground_state": {"method": "r²SCAN+rVV10", "program": "dft", "energy_above_hull_meV_per_atom": 1, "magnetic_order": "none"}, "notes_on_the_results": {"notes": ["ε∞ is 13.28 and ε₀ is 15.2, and 1/ε∞ − 1/ε₀, as a mean over directions, is 0.00945. The longitudinal polar modes that screen most lie between 19 and 38 meV.", "Electrons, at Γ: the conductivity mass is 0.040, and α uses ⟨√m⟩² = 0.038. Summed over the polar modes, α is 0.05, and with a mean phonon of 23 meV the length √(ħ/2mω) is 65.6 Å. The polaron is bound by 1.1 meV, and its mass is 0.040.", "Holes, at Γ: the conductivity mass is 0.32, and α uses ⟨√m⟩² = 0.28, over 3 bands. Summed over the polar modes, α is 0.12, and with a mean phonon of 23 meV the length √(ħ/2mω) is 24.4 Å. The polaron is bound by 2.9 meV, and its mass is 0.33. With the band's anisotropy, the coupling adds to the polaron's mass, to first order, as α = 0.14 would in a round band. By direction and band, the masses run from about 0.033 to 2.2 or more, so one mass stands for them only roughly.", "Each band within 0.12 eV of an edge is calculated out to 0.4 Å⁻¹ from it, and interpolated smoothly between the calculated directions. The conductivity mass is from the carriers' mean squared speed in those bands, by Boltzmann's weights. Their kT is set to two fifths of the phonons' energy, so that a parabolic band's current would be carried at that energy.", "For the coupling and the range of masses, a band is taken as a parabola in each direction, which understates α and the polaron's mass where it flattens further out. Where it doesn't reach the phonons' energy, the parabola is fitted where it comes nearest to that, and is rough. In the coupling, a split-off band counts by its Boltzmann factor at 300 K, or is left out if it's over 0.04 eV away and flat in some direction. A polaron's mass is the conductivity mass times the factor that Feynman's whole solution gives for the ellipsoid that best fits its band.", "With so narrow a calculated gap, ε∞ and a light band's mass can be far off, and the polarons' values with them."]}, "run_times": {"this_property": ["r²SCAN+rVV10 finite-difference Γ-point phonons with their ground state (8 atoms, 147 k-points): 58 s on 16 vCPUs (AMD EPYC).", "r²SCAN DFPT permittivity and Born charges with their ground state (8 atoms, 147 k-points, 147-point k-mesh for the density and further k-points of its own for the field's response): 44 s on 16 vCPUs (AMD EPYC).", "r²SCAN+rVV10 single point with band energies (8 atoms, 5×5×5 k-mesh, bands at 49 k-points): 23 s on 4 vCPUs (AMD EPYC).", "Together these used 29 vCPU-minutes."]}}